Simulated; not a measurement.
{"material": "Two layers of H-MoTe₂, parallel, under a vertical pressure of 1 GPa", "series": ["Two layers of H-MoTe₂, parallel: the vertical pressure changes"], "method": "Plane-wave PAW DFT in VASP, with static nuclei and a dipole correction, for a free-standing stack. It's relaxed in r²SCAN+rVV10 at 380 eV and 12×12 k-points, and again in each of rev-vdW-DF2, optB86b-vdW and LDA, on that method's own lattice. The lattice is the lone layer's. HSE06-D3(BJ) gives single points on the r²SCAN+rVV10 structures, at 350 eV and 9×9 k-points. Levels are generalised Kohn–Sham ones, on the mesh and the lines of symmetry, or for HSE06 on its mesh and at the main method's edges and valleys. Spin–orbit coupling is left out unless it's named, and starts with spin were tried in r²SCAN+rVV10. Each layer's type of structure is assumed, and it may never have been made in that form. The whole upper layer is shifted along the cell's long diagonal, and at each shift only its mean place in the plane is held. Each stacking keeps its symmetry, which in the hollows is threefold. Barriers and stresses are read from a Fourier series through those energies and slopes. The pressure is a constant force on the outermost atoms, whose work the energies include. Real bilayers switch by moving their walls, so the barrier gives no coercive field. The FFT grids are set by hand, so that compared runs share them, and VASP warns wherever one is under its accurate size.", "definitions": "In the eclipsed stacking the facing anions lie over each other, and the hollow ones are a third and two thirds of the cell's long diagonal from it. A stacking's letters are its planes' sites from the bottom, with capitals for the anions and a space between layers. Two layers are parallel if the sites run the same way from the first plane of each to its second. The binding energy is against the layers alone on the same lattice, per area of one interface, and a spacing is between the facing planes of atoms. The potential's step is the electrostatic potential in the vacuum above less that below, and so is positive where the dipole points up. An electron's vacuum level is that much higher below than above. The polarisation is the dipole per area, which is ε₀ times the step. The moved electrons are those that cross the middle of a gap as the layers are put together.", "known_errors": ["Against measurements, r²SCAN+rVV10's mean absolute error, as a share of their mean, is 16% for the steps of BN's and four dichalcogenides' parallel stacks of 2 to 6 layers (chiefly Wang et al., arXiv:2108.07659, and Cao et al., arXiv:2407.20303; 14 values, mostly too low; 18% in changes between like cases, with 13 of 16 the right way; mark met); 2.8% for a BN bilayer's steps up to 1.7 GPa (arXiv:2609.30491; 5 values, mostly too high; 13% in changes between like cases, with 10 of 10 the right way; mark met); 6% for the splittings at K between the layers of WSe₂ (2 values; 36% in changes between like cases, with 1 of 1 the right way; mark met); 7% for bilayers' shear modes (10 values, mostly too low; 29% in changes between like cases, with 4 of 4 the right way; mark met); 6% for their breathing modes (7 values, mostly too low; 48% in changes between like cases, with 5 of 5 the right way; mark met); 51% for a shear wall's width in WS₂ (Weston et al., arXiv:1911.12664, who don't define it; 1 value, too high; mark missed); 0.3% for hexagonal layers' lattice constants, against their bulk crystals' (11 values, mostly too high; 2.2% in changes between like cases, with 53 of 53 the right way; mark met); 1.6% for the distances between layers' middles, against their bulk crystals' (13 values, mostly too high; 3.4% in changes between like cases, with 67 of 67 the right way; mark met). The marks are our own, and were set beforehand.", "Barriers and binding energies weren't checked against measurements. In an early sample of these bilayers, the bridge's energy differs from the RPA's by 6% (40 cases, and 30% at worst) in r²SCAN+rVV10, and by 77% (40 cases, mostly above, and 124% at worst) in HSE06-D3(BJ). Neither the RPA nor HSE06-D3(BJ) has its own spacings, on which that energy depends steeply.", "The LDA has no long-range dispersion. Its binding energies in an early sample of bilayers differ from r²SCAN+rVV10's by 34% (144 cases, mostly below, and 50% at worst).", "In an early sample, Quantum ESPRESSO differs from VASP by 7% (47 cases, mostly below, and at worst −9.9 against +1.9 mV) in the step, and 11% (56 cases, mostly below, and 18% at worst) in the bridge's energy. Each such percentage is the sum of the differences' sizes over the sum of the values'. A later case can differ by more than the sample's worst.", "A Janus layer's own step differs between the codes through Quantum ESPRESSO's potentials, which were made for PBE. In one MoSSe layer its step is 11% under VASP's with PseudoDojo's and 5% over with SG15's, while harder potentials move VASP's by under 2%.", "Band edges and gaps weren't checked against measurements. These methods' gaps, HSE06's included, are usually under a free layer's quasiparticle gap."], "layers_from_the_bottom": [{"layer": "H-MoTe₂", "structure": "trigonal prismatic (H)", "r²SCAN+rVV10": {"own_lattice_constant_A": 3.536, "strain_percent": 0.0, "size_of_its_own_step_V": 0.0}}], "symmetry": "The two hollow stackings are each other's mirror images, with the same energy and opposite dipoles. So only the first is listed, and the bridge and the eclipsed stacking have no vertical dipole.", "lattice_constant_A": {"r²SCAN+rVV10": 3.536, "rev-vdW-DF2": 3.523, "optB86b-vdW": 3.518, "LDA": 3.465}, "stackings": {"first hollow": {"sites": "AbA BcB", "spacing_A": {"r²SCAN+rVV10": 3.415, "rev-vdW-DF2": 3.299, "optB86b-vdW": 3.303, "LDA": 3.2}, "potential's_step_mV": {"r²SCAN+rVV10": -67.5, "rev-vdW-DF2": -72.7, "optB86b-vdW": -71.3, "LDA": -84.8, "HSE06-D3(BJ)": -67.9}, "upward_force_left_on_the_upper_layer_eV_per_A_per_cell": {"HSE06-D3(BJ)": -0.234}, "electrons_moved_up_1e12_per_cm2": {"r²SCAN+rVV10": [2.12]}, "rise_of_the_mean_potential_at_the_atoms_between_the_layers_mV": {"r²SCAN+rVV10": -64.3, "rev-vdW-DF2": -68.4, "rev-vdW-DF2 with spin–orbit coupling": -69.0, "optB86b-vdW": -67.0, "LDA": -78.7, "HSE06": -65.2}, "shear_mode_of_rigid_layers_per_cm": {"r²SCAN+rVV10": 17.4, "rev-vdW-DF2": 19.2, "optB86b-vdW": 19.1, "LDA": 21.4}, "breathing_mode_of_rigid_layers_per_cm": {"r²SCAN+rVV10": 28.4, "rev-vdW-DF2": 29.7, "optB86b-vdW": 29.6, "LDA": 30.9}, "gap_eV": {"r²SCAN+rVV10": 1.034, "rev-vdW-DF2": 0.889, "rev-vdW-DF2 with spin–orbit coupling": 0.884, "optB86b-vdW": 0.909, "LDA": 0.828, "HSE06": 1.383}, "valence_and_conduction_edges_against_the_vacuum_above_eV": {"r²SCAN+rVV10": [-5.005, -3.971], "rev-vdW-DF2": [-4.978, -4.088], "rev-vdW-DF2 with spin–orbit coupling": [-4.952, -4.069], "optB86b-vdW": [-4.944, -4.036], "LDA": [-4.961, -4.133], "HSE06": [-5.155, -3.772]}, "their_places": {"r²SCAN+rVV10": ["Γ, with 47% and 53% on the layers from the bottom", "K, with 100% and 0% on the layers from the bottom"], "rev-vdW-DF2 with spin–orbit coupling": ["0.03 of the way from Γ to K, with 46% and 54% on the layers from the bottom", "0.60 of the way from Γ to K, with 62% and 38% on the layers from the bottom"], "HSE06": ["Γ, with 47% and 53% on the layers from the bottom", "K, with 100% and 0% on the layers from the bottom"]}, "splitting_of_the_top_two_filled_levels_at_K_meV": {"r²SCAN+rVV10": 78.0, "rev-vdW-DF2": 87.0, "rev-vdW-DF2 with spin–orbit coupling": 90.0, "optB86b-vdW": 85.0, "LDA": 105.0, "HSE06": 81.0}}, "bridge": {"sites": "midway between the hollows", "energy_over_the_first_hollow_meV_per_cell": {"r²SCAN+rVV10": 27.2, "LDA": 37.77, "HSE06-D3(BJ)": 52.99}, "spacing_A": {"r²SCAN+rVV10": 3.541, "LDA": 3.367}, "upward_force_left_on_the_upper_layer_eV_per_A_per_cell": {"HSE06-D3(BJ)": -0.209}}, "eclipsed": {"sites": "AbA AbA", "energy_over_the_first_hollow_meV_per_cell": {"r²SCAN+rVV10": 128.69, "LDA": 142.88, "HSE06-D3(BJ)": 233.84}, "spacing_A": {"r²SCAN+rVV10": 4.077, "rev-vdW-DF2": 3.997, "optB86b-vdW": 3.999, "LDA": 3.991}, "upward_force_left_on_the_upper_layer_eV_per_A_per_cell": {"HSE06-D3(BJ)": -0.154}}}, "sliding_between_the_hollows": {"change_in_the_step_from_the_first_to_the_second_mV": {"r²SCAN+rVV10": 135.1, "rev-vdW-DF2": 145.5, "optB86b-vdW": 142.6, "LDA": 169.6, "HSE06-D3(BJ)": 135.9}, "half_the_change_in_polarisation_pC_per_m": {"r²SCAN+rVV10": 0.598, "rev-vdW-DF2": 0.644, "optB86b-vdW": 0.631, "LDA": 0.751, "HSE06-D3(BJ)": 0.602}, "methods_agree_on_that_change's_sign": "yes", "barrier_from_the_lower_hollow_meV_per_cell": {"r²SCAN+rVV10": 27.2, "LDA": 37.77}, "barrier_from_the_lower_hollow_meV_per_A2": {"r²SCAN+rVV10": 2.512, "LDA": 3.633}, "largest_shear_stress_out_of_the_lower_hollow_MPa": {"r²SCAN+rVV10": 620.0, "LDA": 926.0}}, "lone_wall_between_opposite_domains": {"model": "These are worked out from each method's sliding curve and the layer's stiffness, by the continuum Frenkel–Kontorova model of two flat sheets that share the strain, and not from a cell with a wall in it. A shear wall runs along the slip, and a tensile one across it. The width is the slip over its steepest gradient.", "layer's_C11_and_C12_N_per_m": {"r²SCAN+rVV10": [90.9, 20.8], "rev-vdW-DF2": [88.5, 19.6], "optB86b-vdW": [89.4, 19.7], "LDA": [96.5, 20.2]}, "shear_wall's_energy_eV_per_nm": {"r²SCAN+rVV10": 1.008, "rev-vdW-DF2": 1.094, "optB86b-vdW": 1.093, "LDA": 1.25}, "shear_wall's_width_nm": {"r²SCAN+rVV10": 3.01, "rev-vdW-DF2": 2.72, "optB86b-vdW": 2.74, "LDA": 2.56}, "tensile_wall's_energy_eV_per_nm": {"r²SCAN+rVV10": 1.623, "rev-vdW-DF2": 1.753, "optB86b-vdW": 1.751, "LDA": 1.988}, "tensile_wall's_width_nm": {"r²SCAN+rVV10": 4.85, "rev-vdW-DF2": 4.36, "optB86b-vdW": 4.39, "LDA": 4.07}}, "r²SCAN+rVV10_along_the_long_diagonal": {"shift_from_the_eclipsed_stacking_A": [0.0, 1.021, 2.042, 2.552, 3.062], "energy_meV_per_cell": [128.69, 79.78, 0.0, 15.38, 27.2], "spacing_A": [4.077, 3.804, 3.415, 3.485, 3.541], "potential's_step_mV": [0.0, -12.4, -67.5, -43.9, 0.0]}, "r²SCAN+rVV10_structure_in_the_first_hollow": {"cell_A": [[3.0624, -1.7681, 0.0], [3.0624, 1.7681, 0.0], [0.0, 0.0, 25.0]], "fractional_positions": {"Te": "0.0000 0.0000 0.2882; 0.0000 0.0000 0.4317; 0.3333 0.3333 0.5683; 0.3333 0.3333 0.7118", "Mo": "0.3333 0.3333 0.3599; 0.6667 0.6667 0.6401"}}, "run_times": ["r²SCAN+rVV10 relaxation in VASP, 7 runs (3 to 6 atoms): 48 to 403 s each on 8 vCPUs (AMD EPYC, Intel Xeon).", "r²SCAN+rVV10 relaxation in VASP, 4 runs (6 atoms): 321 to 439 s each on 16 vCPUs (AMD EPYC, Intel Xeon).", "r²SCAN+rVV10 single point and bands in VASP (6 atoms): 152 s on 16 vCPUs (Intel Xeon).", "r²SCAN+rVV10 single points in VASP (6 atoms): 487 s on 8 vCPUs (AMD EPYC).", "rev-vdW-DF2 relaxation in VASP, 9 runs (3 to 6 atoms): 41 to 248 s each on 8 vCPUs (AMD EPYC, Intel Xeon).", "rev-vdW-DF2 single point and bands in VASP (6 atoms): 130 s on 8 vCPUs (AMD EPYC).", "rev-vdW-DF2 single point and bands with spin–orbit coupling in VASP (6 atoms): 300 s on 16 vCPUs (AMD EPYC).", "rev-vdW-DF2 single points in VASP (6 atoms): 227 s on 8 vCPUs (AMD EPYC).", "optB86b-vdW relaxation in VASP, 9 runs (3 to 6 atoms): 31 to 424 s each on 8 vCPUs (AMD EPYC, Intel Xeon).", "optB86b-vdW single point and bands in VASP (6 atoms): 90 s on 8 vCPUs (AMD EPYC).", "optB86b-vdW single points in VASP (6 atoms): 229 s on 8 vCPUs (AMD EPYC).", "LDA relaxation in VASP, 9 runs (3 to 6 atoms): 18 to 409 s each on 8 vCPUs (AMD EPYC).", "LDA single point and bands in VASP (6 atoms): 89 s on 8 vCPUs (AMD EPYC).", "LDA single points in VASP (6 atoms): 154 s on 8 vCPUs (AMD EPYC).", "HSE06-D3(BJ) single point in VASP, 3 runs (6 atoms): 978 to 1,925 s each on 32 vCPUs (AMD EPYC, Intel Xeon).", "r²SCAN+rVV10 single points with spin in VASP (6 atoms): 485 s on 8 vCPUs (AMD EPYC).", "r²SCAN+rVV10 single points of the layers, together and alone, in VASP (6 atoms): 205 s on 8 vCPUs (AMD EPYC)."]}